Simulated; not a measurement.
{"formula": "SrMn(SO4)2", "space_group": "R-3", "property": "lattice thermal conductivity", "of": {"temperature_K": 600}, "method": {"name": "the phonons' Boltzmann equation with three-phonon, four-phonon and isotope scattering but none by spins, and wave-like tunnelling between branches, on forces from r²SCAN+U", "program": "The DFT code, phono3py 4.13 and FourPhonon 1.3, with our own scripts for the force constants", "known_error": "In our tests near 300 K, some in PBEsol, crystals that were too anharmonic for this method or had imaginary modes came out at 0.3 to 4 times the measured value."}, "notes": ["The crystal is taken as perfectly ordered, and any mixing of its elements on one kind of site, as in a solid solution, would usually lower the conductivity, and greatly if their masses differ widely.", "The forces are those of the ferromagnetic state that was calculated, at 0 K. Heat that the spins carry is left out, and so is their scattering of phonons. That scattering would lower the lattice's part, above all where the spins are disordered. In our test at 300 K, MnF₂, MnO and MnTe, and NiO and Fe₂O₃ with a U, came out at 0.7 to 1.4 times their measured conductivities, but Cr₂O₃ at 3.4 times.", "An element's sites are numbered in the order in which the structure lists them.", "Wavevectors q are in the reciprocal axes of the conventional cell.", "The remaining notes are on the crystal's structure and ground state.", "In our tests on oxides of divalent Mn or Ni, the gap in r²SCAN with a U was mostly too narrow, by up to 1.8 eV.", "r²SCAN+U can choose the wrong magnetic order, or give one to a crystal that really has none."], "caution": "Some of these results are doubtful; see the notes after them.", "values": {"conductivity_W_per_m_K": null}, "structure": {"cell": {"a": 4.851, "c": 21.482}, "sites": [["Sr", "3a", 0, 0, 0], ["Mn", "3b", 0, 0, 0.5], ["S", "6c", 0, 0, 0.2498], ["O", "6c", 0, 0, 0.3188], ["O", "18f", 0.0045, 0.2923, 0.7716]], "relaxed_in": "r²SCAN+U (U = 1.7 eV on Mn)", "starting_structure": "a calculated one from the Alexandria database"}, "ground_state": {"method": "r²SCAN+U", "program": "dft", "energy_above_hull_meV_per_atom": 23, "magnetic_order": "ferromagnetic", "kind_of_order_is_decided_in_this_method": false}, "notes_on_the_results": {"notes": ["The conductivity isn't settled, since at 600 K the calculated widths of its phonons are on average 9.6% of their frequencies, and we trust this perturbation theory only up to 8%. Without four-phonon scattering, whose calculated rates are unsure once they are so high, the mean width would be 5.4%. The fitted force constants give no imaginary phonon.", "The solution itself came to 1.09 W/(m K), as a mean over directions. That and the figures below may be far off, and count as no values. In our tests, crystals that were too anharmonic mostly came out at 0.4 to 0.9 times their measured conductivities, but CuI at 4 times. The force constants were fitted to the forces in 118 randomly displaced supercells, with Born charges found by perturbation theory with PBEsol+U, on the crystal as relaxed in that, with a U of 3.9 eV on Mn.", "By direction, the solution came to 1.12 W/(m K) in the plane of a and b, and 1.05 along c.", "The heat capacity is 2.94 MJ/(m³ K). In displacements as large as classical thermal motion's, the cubic forces are 18% of the harmonic ones. The strongest bonds set that figure, which says little of a loosely held atom. Over all the modes, most of which carry little heat, the phonons' widths are on average 9.6% of their frequencies, and would be 5.4% without four-phonon scattering. Four-phonon collisions make 27% of the scattering of those that carry the heat.", "Half of the heat is carried by phonons below 58 cm⁻¹, and nine tenths below 203, in a spectrum that reaches 1194 and whose widest gap runs from 638 to 987. Half is carried by free paths of over 2.8 nm, in modes that hold 0.96% of the heat capacity. Half is carried by phonons that are faster than 2.6 km/s, and half by those that live longer than 0.98 ps. These medians follow whichever modes still carry the heat, so more scattering can raise them.", "By frequency, in steps of 50 cm⁻¹ from zero, the shares of the heat are 37, 33, 13, 7, 3 and 3%, with 4% above 300. By branch, counted from the lowest at each wavevector, the first 6 carry 23, 22, 23, 3, 4 and 3%, and the other 30 together 22%.", "These are the 8 modes with the largest shares of the heat on this mesh of 729 wavevectors, each with its number of equivalent wavevectors, its frequency, speed and lifetime, and their joint share: branch 3 at q = (1/9, 0, 0), ×6, 48 cm⁻¹, 5.3 km/s, 2.2 ps, 5.3%; branch 3 at q = (0, 1/9, 1/3), ×6, 53 cm⁻¹, 4.9 km/s, 2.4 ps, 4.0%; branch 1 at q = (1/9, 0, 0), ×6, 26 cm⁻¹, 3.1 km/s, 4.5 ps, 3.7%; branch 2 at q = (1/9, 0, 0), ×6, 28 cm⁻¹, 3.3 km/s, 3.7 ps, 3.5%; branch 3 at q = (0, 0, 1/3), ×2, 24 cm⁻¹, 4.6 km/s, 9.2 ps, 3.0%; branch 2 at q = (1/9, 0, 1/3), ×6, 27 cm⁻¹, 2.6 km/s, 5.5 ps, 2.6%; branch 3 at q = (1/9, 0, 1/3), ×6, 58 cm⁻¹, 5.3 km/s, 1.3 ps, 2.5%; branch 1 at q = (1/9, 0, 1/3), ×6, 26 cm⁻¹, 2.4 km/s, 5.0 ps, 2.1%. The modes nearest Γ also stand for the longer waves that the mesh misses, so their shares, and those of the lowest frequencies, depend on the mesh. The four-phonon rates are sampled at random, so the lifetime and share of a mode that is scattered mostly that way can be far off.", "It would be 27% higher without four-phonon scattering, the same with one isotope of each element, and the same by relaxation times. Tunnelling between modes gives 49% of it, or 0.53 W/(m K), which is left out of the shares of the heat above. Our own correction for the longest sound waves, which phono3py's mesh samples poorly, gives 7% of the conductivity. In grains of 100 nm, whose walls scatter every phonon, it is 1.06 W/(m K), or 97% as much. That includes 0.53 W/(m K) of tunnelling, which was calculated again with the walls' scattering added to the modes' widths. Of the heat in those grains, tunnelling aside, half is carried below 65 cm⁻¹ and nine tenths below 217, and the lowest three branches carry 66%. With tunnelling, the conductivity within such a grain is 1.08 W/(m K) along a, 1.08 along b and 1.01 along c. Tunnelling isn't calculated again for the mean values without four-phonon scattering and with one isotope of each element, but is held at 0.53 W/(m K).", "By the fitted force constants, the lowest optical mode at Γ is 95 cm⁻¹, with 44% of its kinetic energy on O (30% on O2 and 14% on O1), 37% on Sr and 17% on Mn; and the lowest mode of the waves that double the cell, at q = (0, 1/2, 1), is 66 cm⁻¹, with 44% of its kinetic energy on Sr, 26% on O (15% on O2 and 10% on O1), 19% on Mn and 12% on S. A mode can be low because its atoms are heavy, so these shares needn't show which atom is held most loosely.", "At 600 K its phonons are strongly damped. Heat then also shifts their frequencies, which is left out, and can change the value by a third or more.", "A separate calculation of its harmonic spectrum, by frozen waves, found no imaginary mode at its own wavevectors.", "The remaining notes are on the crystal's structure and ground state.", "The magnetic order is undecided, since the lowest states are too close to rank with confidence.", "The gap depends on the order: in r²SCAN+U and on the same k-points, another state, with opposed spins and no net moment, has a gap that is 0.19 eV wider."]}, "run_times": {"this_property": ["Drawing of randomly displaced supercells: 2 s on 4 vCPUs (AMD EPYC).", "r²SCAN+U single point, 108 runs (spin-polarised): from 7 s (36 atoms, 12 k-points) to 33 s (48 atoms, 2×2×2 k-mesh) on 16 vCPUs, summing to 25 min.", "r²SCAN+U single point, 14 runs (36 atoms, spin-polarised): from 15 s (6 k-points) to 29 s (2×2×2 k-mesh) on 4 vCPUs (AMD EPYC), summing to 5.5 min.", "PBEsol+U single point, 2 runs (12 atoms, spin-polarised): 8 s (81 k-points) and 17 s (256 k-points) on 4 vCPUs (AMD EPYC).", "PBEsol+U relaxation (12 atoms, 81 k-points, spin-polarised, 6 steps): 18 s on 4 vCPUs (AMD EPYC).", "PBEsol+U single point with band energies (12 atoms, 256 k-points, bands at 68 k-points, spin-polarised): 10 s on 16 vCPUs (AMD EPYC).", "PBEsol+U single point with band energies (12 atoms, 256 k-points, bands at 22 k-points, spin-polarised): 21 s on 4 vCPUs (AMD EPYC).", "PBEsol+U DFPT permittivity and Born charges with their ground state (12 atoms, 81 k-points, further k-points of its own for the field's response, spin-polarised): 19 s on 16 vCPUs (AMD EPYC).", "phono3py and FourPhonon, phonon Boltzmann transport with three-phonon scattering and randomly sampled four-phonon processes, after a fit of force constants to given forces (12 atoms, 729 three-phonon q-points): 3.4 min on 16 vCPUs (Intel Xeon).", "Together these used 8.1 vCPU-hours."]}}